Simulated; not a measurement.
{"material": "amorphous SiO₂/largely crystalline HfO₂ with an oxide layer of 75% Li and 25% Pb", "family": "dipole layers between amorphous silica and largely crystalline hafnia", "design": {"dopant": "Li", "codopant": "Pb", "share": 25}, "added_cations_1e14_per_cm2": {"Li": 5.44, "Pb": 1.81}, "method": "Learned potentials made this structure. NEP89 quenched the two films, and PET-MAD relaxed them, and then, with every mass set to 25 u, melted the middle of the stack at 5000 K, held it at 3200 K for 4.5 ps, cooled it to 1400 K in 9 ps and then to 100 K, and relaxed it. r²SCAN at 500 eV (PAW, Γ point, dipole correction) then relaxed it for up to 12 steps, towards 0.12 eV/Å. Atoms tagged 0 stayed where the potentials put them, and those tagged 2 moved as one body. The undoped stacks' and crystalline oxides' values were calculated beforehand in the DFT code, with the same PAW files. A threshold shift is the vacuum step of a blank, which is the same stack with a layer of HfO₂, less this stack's.", "check_against_measurements": "This method missed its check: for six elements, differences between mean shifts were 0.32 V off, where 0.25 was allowed and predicting no change gives 0.44. That supports a large change's direction, and not its size. The other quantities are unchecked. No measured shift was compared for Li. No measured shift was compared for Pb.", "limits": "There is no silicon channel, gate metal or fixed charge, and the layer was put at the interface by hand. The potentials have no explicit long-range electrostatics. PET-MAD's energies favour large dipoles more than r²SCAN's do, so it probably exaggerates differences between layers. The slab's free faces can set its gap. The melt's height is fixed by an assumed volume for each oxide, which the added thickness mostly repeats.", "note": "This is one small glass. Its step scatters from glass to glass by 0.6 to 1.2 V, depending on the layer, so only the mean of many is a prediction. A state's shares are as the DFT code divides it among the atoms, and another division would give other shares.", "zero_of_the_shifts": "The blank only adds HfO₂ to HfO₂, which should shift nothing, yet its vacuum step lies 0.26 ± 0.05 V from that of the stack with no layer, for an unknown cause. So the zero of these shifts is unsure by about that much, and those from the blank were mostly more negative than the measured ones.", "threshold_shift_of_all_cells_V": {"mean": -0.996, "standard_error": 0.079, "cells": 126, "mean_from_the_stack_with_no_layer": -0.726}, "r2SCAN": {"vacuum_step_hafnia_less_silica_eV": -1.853, "slab_gap_eV": 3.498, "highest_filled_state_shares": {"O": 0.91, "Si": 0.04, "Hf": 0.0, "Pb": 0.02, "Li": 0.02}, "lowest_empty_state_shares": {"O": 0.45, "Si": 0.0, "Hf": 0.55, "Pb": 0.0, "Li": 0.0}, "threshold_shift_V": 0.178, "largest_force_left_eV_per_angstrom": 0.101, "dopants": {"Li": {"effective_coordination_number": 2.86, "oxygen_bond_angstrom": 1.942, "share_of_its_oxygens_on_Si": 0.83, "share_of_its_oxygens_on_Hf": 0.56}, "Pb": {"effective_coordination_number": 3.01, "oxygen_bond_angstrom": 2.316, "share_of_its_oxygens_on_Si": 1.0, "share_of_its_oxygens_on_Hf": 0.2}}, "Si_O_Si_bridges": 37, "oxygens_on_one_Si": 22, "O_O_bonds": 0}, "structure_from_the_learned_potentials": {"cell_angstrom": [10.5, 10.5, 28.0], "elements": "O O O Si O O O Si Si Si O O O O Si O O O O O O O O O O Si Si O O O Si Si O Si O O Si O O O Si Si Si O Si O O Si O O O O O O O O Si O Si O O Si Si O Si O Si Si O Si O O O Hf O O Hf O O Hf O O O Hf O O Hf Hf Hf O O Hf Hf O O O Hf Hf O O O O O O O Hf O Hf Hf Hf O O O O O O O Hf O O Hf O O Hf O Hf O O O Hf Hf O Hf O O O O O O O O Hf Hf O O Pb O Li Li Li O Li Li Pb O O Li", "tags": "1001110110101101100000101001101011100010000010100111001000101100001101112212211111121222211122112122221221111212122211112211211111112121122221211111111111111", "positions_angstrom": [[2.338, 6.564, 12.742], [8.244, 7.063, 5.04], [1.873, 1.411, 6.859], [2.238, 2.562, 11.13], [4.685, 6.698, 11.351], [2.39, 6.43, 10.075], [1.326, 9.439, 7.128], [6.539, 7.795, 15.868], [9.906, 2.758, 9.479], [7.905, 9.722, 8.335], [6.802, 1.735, 11.928], [9.821, 8.393, 6.318], [7.803, 7.818, 14.873], [2.345, 2.984, 12.697], [4.308, 3.884, 6.248], [2.506, 0.93, 11.443], [5.91, 3.125, 9.81], [9.495, 9.501, 8.665], [7.973, 9.884, 5.124], [5.726, 4.216, 5.525], [7.394, 2.097, 5.392], [3.8, 10.243, 7.353], [0.232, 2.658, 14.147], [7.485, 3.846, 7.441], [7.529, 5.929, 9.238], [7.238, 3.66, 5.828], [0.405, 1.994, 6.608], [0.762, 2.646, 10.406], [5.916, 6.3, 15.722], [1.698, 5.361, 7.595], [4.94, 10.378, 15.223], [2.68, 9.256, 7.976], [3.324, 3.547, 10.403], [2.035, 9.922, 10.968], [8.52, 2.194, 10.147], [7.784, 0.582, 7.454], [1.443, 4.853, 6.064], [3.001, 4.612, 5.554], [1.588, 4.114, 18.005], [8.394, 4.509, 5.05], [8.338, 4.94, 8.299], [3.43, 1.327, 7.248], [1.965, 6.646, 8.534], [0.536, 7.417, 8.591], [10.2, 9.703, 12.698], [4.382, 4.26, 7.852], [9.534, 4.332, 9.285], [0.031, 8.687, 7.721], [7.431, 8.528, 7.296], [2.344, 9.826, 9.421], [2.874, 8.713, 11.651], [7.474, 4.295, 11.583], [0.649, 3.451, 5.971], [0.347, 5.81, 5.261], [7.077, 9.537, 9.657], [4.195, 2.248, 6.161], [9.213, 5.822, 5.576], [9.158, 5.789, 7.203], [4.727, 5.21, 15.809], [9.852, 1.128, 5.728], [3.416, 0.13, 14.735], [9.616, 3.575, 14.872], [8.248, 0.815, 5.9], [3.086, 7.684, 7.915], [8.273, 8.459, 5.881], [10.147, 2.132, 8.004], [3.125, 7.042, 11.424], [4.429, 3.295, 9.203], [3.798, 1.894, 8.721], [7.148, 2.894, 10.878], [0.45, 9.738, 11.239], [9.726, 7.926, 16.956], [9.15, 1.024, 20.684], [5.227, 9.861, 21.385], [7.973, 5.246, 17.763], [3.953, 2.718, 22.583], [5.426, 6.182, 21.073], [1.961, 6.602, 19.473], [10.031, 5.896, 19.007], [9.606, 4.08, 18.41], [10.494, 2.222, 18.841], [9.918, 3.185, 16.488], [8.822, 0.03, 12.63], [2.846, 7.744, 22.329], [0.825, 10.348, 13.687], [1.058, 4.394, 20.89], [5.32, 2.648, 21.042], [7.78, 0.982, 22.221], [0.389, 6.39, 20.873], [5.933, 0.438, 14.111], [5.252, 3.925, 16.664], [7.664, 1.259, 13.759], [2.606, 4.397, 22.192], [3.407, 9.699, 22.778], [8.948, 3.821, 20.362], [7.203, 6.861, 20.048], [10.488, 2.592, 21.15], [6.273, 0.694, 18.437], [6.026, 8.13, 21.874], [6.875, 5.969, 22.57], [3.813, 4.301, 20.547], [6.341, 4.367, 20.666], [4.392, 4.831, 14.275], [8.74, 9.502, 22.183], [1.152, 8.339, 21.42], [1.523, 2.235, 17.365], [3.47, 5.862, 16.637], [3.022, 9.929, 19.056], [6.322, 4.201, 18.342], [8.001, 7.603, 21.744], [5.089, 5.711, 18.879], [9.149, 2.651, 22.702], [8.157, 3.128, 14.365], [1.475, 2.727, 22.755], [1.577, 6.153, 22.634], [1.13, 0.735, 21.214], [8.097, 10.397, 18.353], [8.429, 7.17, 18.448], [0.915, 9.618, 18.949], [2.867, 8.911, 17.396], [10.238, 9.832, 20.621], [3.88, 7.771, 20.671], [2.9, 1.167, 18.217], [1.944, 1.471, 14.052], [6.164, 0.038, 22.96], [0.929, 9.064, 16.906], [5.325, 0.628, 16.648], [0.492, 0.512, 16.603], [6.958, 8.015, 17.387], [3.053, 5.317, 18.678], [9.068, 1.175, 17.211], [5.092, 9.762, 19.215], [7.912, 4.295, 22.068], [9.391, 8.02, 20.15], [6.444, 0.92, 20.656], [8.342, 0.626, 15.548], [7.777, 2.591, 17.995], [6.674, 2.734, 22.551], [9.305, 6.027, 22.08], [3.83, 0.922, 20.707], [4.031, 6.01, 22.592], [9.728, 7.233, 14.91], [2.706, 1.118, 22.353], [5.363, 2.496, 18.952], [9.996, 8.155, 13.16], [6.105, 5.789, 12.778], [9.768, 5.228, 14.77], [3.698, 7.748, 16.287], [8.582, 5.449, 10.687], [1.888, 8.292, 13.571], [1.154, 7.885, 15.298], [6.66, 7.577, 9.241], [4.32, 2.25, 16.526], [2.1, 4.913, 14.162], [2.543, 2.501, 15.675], [5.242, 8.752, 15.456], [7.646, 0.178, 10.986]]}, "structure_after_r2SCAN": {"cell_angstrom": [10.5, 10.5, 28.0], "elements": "O O O Si O O O Si Si Si O O O O Si O O O O O O O O O O Si Si O O O Si Si O Si O O Si O O O Si Si Si O Si O O Si O O O O O O O O Si O Si O O Si Si O Si O Si Si O Si O O O Hf O O Hf O O Hf O O O Hf O O Hf Hf Hf O O Hf Hf O O O Hf Hf O O O O O O O Hf O Hf Hf Hf O O O O O O O Hf O O Hf O O Hf O Hf O O O Hf Hf O Hf O O O O O O O O Hf Hf O O Pb O Li Li Li O Li Li Pb O O Li", "tags": "1001110110101101100000101001101011100010000010100111001000101100001101112212211111121222211122112122221221111212122211112211211111112121122221211111111111111", "positions_angstrom": [[2.147, 6.487, 12.732], [8.244, 7.063, 5.04], [1.873, 1.411, 6.859], [2.155, 2.487, 11.147], [4.592, 6.608, 11.51], [2.39, 6.389, 10.068], [1.326, 9.439, 7.128], [6.194, 7.614, 15.873], [9.861, 2.743, 9.472], [7.905, 9.722, 8.335], [6.716, 1.698, 11.908], [9.821, 8.393, 6.318], [7.461, 7.58, 14.87], [2.154, 2.903, 12.722], [4.308, 3.884, 6.248], [2.363, 0.846, 11.486], [5.873, 3.148, 9.83], [9.495, 9.501, 8.665], [7.973, 9.884, 5.124], [5.726, 4.216, 5.525], [7.394, 2.097, 5.392], [3.8, 10.243, 7.353], [-0.059, 2.536, 14.143], [7.485, 3.846, 7.441], [7.516, 5.916, 9.237], [7.238, 3.66, 5.828], [0.405, 1.994, 6.608], [0.7, 2.594, 10.406], [5.515, 6.141, 15.749], [1.698, 5.361, 7.595], [4.696, 10.246, 15.198], [2.68, 9.256, 7.976], [3.28, 3.465, 10.453], [1.94, 9.828, 10.985], [8.473, 2.176, 10.134], [7.784, 0.582, 7.454], [1.443, 4.853, 6.064], [3.001, 4.612, 5.554], [1.235, 3.882, 18.094], [8.394, 4.509, 5.05], [8.338, 4.94, 8.299], [3.43, 1.327, 7.248], [1.965, 6.646, 8.534], [0.536, 7.417, 8.591], [10.014, 9.568, 12.7], [4.382, 4.26, 7.852], [9.515, 4.321, 9.294], [0.031, 8.687, 7.721], [7.431, 8.528, 7.296], [2.293, 9.788, 9.437], [2.793, 8.637, 11.675], [7.462, 4.252, 11.613], [0.649, 3.451, 5.971], [0.347, 5.81, 5.261], [7.052, 9.51, 9.637], [4.195, 2.248, 6.161], [9.213, 5.822, 5.576], [9.158, 5.789, 7.203], [4.348, 5.025, 15.864], [9.852, 1.128, 5.728], [3.189, 0.066, 14.712], [9.321, 3.417, 14.913], [8.248, 0.815, 5.9], [3.086, 7.684, 7.915], [8.273, 8.459, 5.881], [10.147, 2.132, 8.004], [3.035, 6.972, 11.475], [4.394, 3.297, 9.222], [3.798, 1.894, 8.721], [7.117, 2.871, 10.883], [0.357, 9.592, 11.283], [9.37, 7.681, 16.975], [8.758, 0.812, 20.737], [4.834, 9.649, 21.438], [7.594, 5.045, 17.832], [3.56, 2.506, 22.636], [5.033, 5.969, 21.125], [1.583, 6.386, 19.539], [9.653, 5.686, 19.06], [9.24, 3.872, 18.46], [10.113, 2.018, 18.9], [9.594, 2.996, 16.526], [8.641, -0.096, 12.608], [2.453, 7.532, 22.382], [0.587, 10.226, 13.737], [0.666, 4.182, 20.942], [4.927, 2.436, 21.095], [7.387, 0.769, 22.274], [-0.004, 6.178, 20.925], [5.708, 0.284, 14.084], [4.878, 3.754, 16.733], [7.446, 1.1, 13.752], [2.213, 4.185, 22.245], [3.014, 9.486, 22.83], [8.555, 3.616, 20.414], [6.818, 6.65, 20.097], [10.095, 2.38, 21.202], [5.901, 0.492, 18.484], [5.633, 7.917, 21.927], [6.482, 5.757, 22.623], [3.42, 4.089, 20.6], [5.948, 4.155, 20.718], [4.036, 4.602, 14.345], [8.347, 9.29, 22.236], [0.759, 8.127, 21.472], [1.171, 2.004, 17.43], [3.084, 5.681, 16.672], [2.653, 9.66, 19.108], [5.949, 3.993, 18.405], [7.608, 7.391, 21.797], [4.706, 5.501, 18.941], [8.756, 2.439, 22.755], [7.851, 2.967, 14.432], [1.082, 2.515, 22.808], [1.184, 5.94, 22.686], [0.737, 0.523, 21.267], [7.729, 10.202, 18.385], [8.05, 6.955, 18.491], [0.539, 9.372, 19.02], [2.496, 8.682, 17.44], [9.845, 9.619, 20.674], [3.487, 7.559, 20.724], [2.534, 0.903, 18.267], [1.688, 1.372, 14.041], [5.771, -0.174, 23.013], [0.547, 8.851, 16.975], [5.05, 0.468, 16.647], [0.118, 0.3, 16.716], [6.617, 7.822, 17.395], [2.672, 5.119, 18.712], [8.692, 0.989, 17.24], [4.72, 9.557, 19.258], [7.52, 4.083, 22.121], [8.994, 7.812, 20.2], [6.05, 0.708, 20.709], [8.082, 0.422, 15.537], [7.399, 2.396, 18.028], [6.281, 2.522, 22.604], [8.912, 5.815, 22.133], [3.437, 0.71, 20.76], [3.638, 5.797, 22.644], [9.409, 7.072, 14.923], [2.313, 0.905, 22.406], [4.991, 2.286, 19.006], [9.748, 8.028, 13.179], [5.893, 5.51, 12.907], [9.46, 5.071, 14.83], [3.314, 7.583, 16.238], [8.518, 5.454, 10.714], [1.601, 8.134, 13.587], [0.827, 7.741, 15.329], [6.671, 7.568, 9.172], [3.973, 2.064, 16.527], [1.787, 4.817, 14.113], [2.17, 2.324, 15.742], [4.936, 8.611, 15.441], [7.498, 0.115, 11.0]]}, "run_times": ["melt and quench of 2 cells with the learned potential PET-MAD, 64 runs (157 atoms): 3,296 to 5,521 s each on 4 vCPUs (AMD EPYC, Intel Xeon).", "r²SCAN relaxation, 126 runs (157 atoms): 100 to 691 s each on 16 vCPUs (AMD EPYC, Intel Xeon).", "HSE06 single point, 4 runs (157 atoms): 333 to 671 s each on 16 vCPUs (AMD EPYC, Intel Xeon)."]}